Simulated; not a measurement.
{"material": "amorphous SiO₂/largely crystalline HfO₂ with an oxide layer of 75% Nb and 25% Li", "family": "dipole layers between amorphous silica and largely crystalline hafnia", "design": {"dopant": "Li", "codopant": "Nb", "share": 75}, "added_cations_1e14_per_cm2": {"Li": 1.81, "Nb": 5.44}, "method": "Learned potentials made this structure. NEP89 quenched the two films, and PET-MAD relaxed them, and then, with every mass set to 25 u, melted the middle of the stack at 5000 K, held it at 3200 K for 4.5 ps, cooled it to 1400 K in 9 ps and then to 100 K, and relaxed it. r²SCAN at 500 eV (PAW, Γ point, dipole correction) then relaxed it for up to 12 steps, towards 0.12 eV/Å. Atoms tagged 0 stayed where the potentials put them, and those tagged 2 moved as one body. The undoped stacks' and crystalline oxides' values were calculated beforehand in the DFT code, with the same PAW files. A threshold shift is the vacuum step of a blank, which is the same stack with a layer of HfO₂, less this stack's.", "check_against_measurements": "This method missed its check: for six elements, differences between mean shifts were 0.32 V off, where 0.25 was allowed and predicting no change gives 0.44. That supports a large change's direction, and not its size. The other quantities are unchecked. No measured shift was compared for Li. No measured shift was compared for Nb.", "limits": "There is no silicon channel, gate metal or fixed charge, and the layer was put at the interface by hand. The potentials have no explicit long-range electrostatics. PET-MAD's energies favour large dipoles more than r²SCAN's do, so it probably exaggerates differences between layers. The slab's free faces can set its gap. The melt's height is fixed by an assumed volume for each oxide, which the added thickness mostly repeats.", "note": "This is one small glass. Its step scatters from glass to glass by 0.6 to 1.2 V, depending on the layer, so only the mean of many is a prediction. A state's shares are as the DFT code divides it among the atoms, and another division would give other shares.", "zero_of_the_shifts": "The blank only adds HfO₂ to HfO₂, which should shift nothing, yet its vacuum step lies 0.26 ± 0.05 V from that of the stack with no layer, for an unknown cause. So the zero of these shifts is unsure by about that much, and those from the blank were mostly more negative than the measured ones.", "threshold_shift_of_all_cells_V": {"mean": -0.38, "standard_error": 0.066, "cells": 128, "mean_from_the_stack_with_no_layer": -0.116}, "r2SCAN": {"vacuum_step_hafnia_less_silica_eV": -2.518, "slab_gap_eV": 2.969, "highest_filled_state_shares": {"Si": 0.04, "O": 0.96, "Hf": 0.0, "Nb": 0.0, "Li": 0.0}, "lowest_empty_state_shares": {"Si": 0.01, "O": 0.31, "Hf": 0.02, "Nb": 0.66, "Li": 0.0}, "threshold_shift_V": 0.605, "largest_force_left_eV_per_angstrom": 0.086, "dopants": {"Li": {"effective_coordination_number": 3.71, "oxygen_bond_angstrom": 2.05, "share_of_its_oxygens_on_Si": 0.25, "share_of_its_oxygens_on_Hf": 0.75}, "Nb": {"effective_coordination_number": 4.73, "oxygen_bond_angstrom": 1.931, "share_of_its_oxygens_on_Si": 0.36, "share_of_its_oxygens_on_Hf": 0.4}}, "Si_O_Si_bridges": 44, "oxygens_on_one_Si": 9, "O_O_bonds": 0}, "structure_from_the_learned_potentials": {"cell_angstrom": [10.5, 10.5, 29.0], "elements": "Si Si O O O O Si Si O Si Si Si O O Si O O O O O Si Si Si O Si Si O O Si Si O Si O O O O O Si Si O O O O O O O O O O O Si O Si O O O Si O O O Si O O O O O O O O Si Si O O O O O O O O Hf Hf O Hf Hf O O Hf O O Hf Hf O O O Hf O O O O O O O Hf O O Hf Hf Hf Hf O O Hf Hf O O O Hf Hf O O O O O O Hf O O Hf Hf O O O O Hf O O Hf O O O Hf O Hf O O O Nb O O Li Nb O O Nb Li Nb O O O Nb O O O O Nb O O O", "tags": "010100010111011111010101011000001110111100011011101101011010000110011010122222112222222112211212121211111112222112212221112122121212211111221111111111111111111111111111", "positions_angstrom": [[0.085, 1.847, 6.203], [0.9, 7.897, 9.238], [5.733, 1.923, 8.866], [2.561, 3.463, 12.319], [9.48, 2.924, 5.572], [9.494, 8.159, 6.143], [8.336, 3.964, 6.199], [10.22, 8.623, 11.596], [6.788, 7.422, 5.914], [3.928, 3.296, 11.458], [6.057, 1.921, 10.495], [4.92, 8.448, 13.692], [6.843, 3.628, 5.624], [5.893, 5.908, 10.6], [5.639, 7.495, 10.764], [1.714, 4.38, 14.726], [7.112, 8.135, 10.565], [0.38, 9.349, 13.118], [8.656, 5.58, 6.095], [7.651, 5.254, 12.582], [0.212, 9.227, 6.494], [10.034, 5.249, 10.146], [4.4, 2.756, 8.471], [9.17, 1.948, 12.01], [8.275, 7.118, 6.575], [8.249, 7.351, 9.752], [1.178, 8.404, 10.826], [4.267, 8.167, 5.132], [3.259, 9.254, 5.882], [3.869, 7.798, 8.25], [1.657, 8.867, 5.771], [5.261, 3.991, 5.886], [4.717, 1.858, 11.424], [8.483, 5.799, 10.158], [0.35, 6.282, 9.226], [4.216, 2.88, 5.26], [5.086, 7.886, 12.21], [8.531, 0.911, 10.93], [9.215, 5.815, 12.75], [3.732, 3.475, 9.815], [1.594, 2.156, 5.654], [10.28, 0.24, 6.007], [2.362, 7.375, 8.678], [4.724, 8.044, 9.585], [3.414, 8.048, 14.198], [8.092, 7.309, 8.196], [8.69, 1.461, 9.428], [0.851, 2.088, 14.044], [6.854, 3.35, 10.773], [3.715, 9.208, 7.453], [6.448, 4.725, 11.572], [0.084, 7.847, 18.174], [5.203, 6.975, 5.811], [10.341, 5.202, 11.743], [8.313, 3.641, 7.78], [9.371, 10.105, 11.45], [0.503, 5.397, 15.235], [0.012, 2.103, 7.805], [9.566, 8.214, 10.042], [4.516, 6.73, 7.251], [3.172, 1.799, 5.931], [5.078, 5.465, 5.186], [3.427, 1.845, 7.542], [4.998, 4.292, 12.235], [10.075, 3.729, 9.685], [3.462, 0.288, 5.375], [4.916, 3.97, 7.498], [5.044, 10.032, 13.846], [6.942, 0.68, 11.028], [9.313, 2.744, 8.673], [2.155, 3.052, 13.852], [0.502, 9.185, 8.113], [3.566, 6.357, 16.397], [4.357, 4.292, 22.055], [1.881, 2.536, 23.813], [4.69, 6.042, 23.867], [9.94, 2.534, 23.868], [1.881, 6.039, 23.814], [8.237, 2.396, 20.188], [9.323, 6.154, 18.17], [3.247, 9.538, 22.34], [7.13, 9.54, 23.812], [5.835, 7.788, 23.442], [0.583, 4.284, 23.442], [4.357, 0.79, 22.056], [1.83, 7.789, 21.854], [0.582, 7.785, 23.441], [2.974, 9.538, 20.166], [8.104, 7.968, 18.178], [0.586, 0.785, 23.443], [8.498, 9.537, 22.34], [5.375, 0.787, 18.306], [5.653, 9.432, 19.922], [9.61, 0.786, 22.055], [4.259, 2.558, 18.496], [7.08, 7.785, 21.854], [2.835, 0.792, 18.269], [1.881, 9.537, 23.813], [0.469, 9.526, 20.047], [7.131, 6.04, 23.814], [9.722, 5.353, 14.224], [2.95, 4.262, 18.252], [6.853, 4.333, 19.728], [3.373, 1.987, 14.204], [5.736, 2.602, 19.974], [1.532, 7.782, 19.671], [1.695, 4.342, 19.793], [3.246, 6.041, 22.34], [5.832, 0.788, 23.442], [4.689, 9.538, 23.867], [7.128, 2.537, 23.812], [4.187, 9.635, 18.448], [9.508, 9.542, 18.606], [9.94, 6.035, 23.865], [1.83, 4.288, 21.857], [3.895, 9.801, 16.285], [8.496, 2.535, 22.341], [8.497, 6.036, 22.34], [4.687, 2.541, 23.868], [8.198, 9.551, 20.223], [2.966, 2.512, 20.221], [0.425, 5.864, 19.58], [9.607, 4.284, 22.056], [8.413, 4.208, 18.381], [3.247, 2.54, 22.34], [7.08, 0.787, 21.856], [0.176, 0.772, 18.252], [5.832, 4.289, 23.443], [9.319, 2.371, 18.446], [7.077, 4.289, 21.857], [8.218, 6.114, 20.102], [1.83, 0.79, 21.855], [9.608, 7.787, 22.053], [6.792, 7.76, 19.749], [8.788, 2.343, 16.421], [5.668, 6.056, 19.873], [6.753, 0.75, 19.788], [5.504, 4.293, 18.084], [4.358, 7.79, 22.053], [9.94, 9.535, 23.867], [1.565, 0.83, 19.781], [2.986, 6.148, 20.079], [4.23, 5.925, 18.32], [6.428, 1.452, 15.17], [1.299, 9.387, 15.808], [8.708, 7.814, 15.314], [10.128, 8.946, 14.959], [7.572, 6.01, 16.78], [1.333, 0.989, 11.505], [1.544, 0.475, 16.823], [8.045, 0.678, 15.889], [9.486, 9.889, 16.549], [9.403, 7.455, 12.527], [4.582, 0.912, 15.224], [7.518, 4.125, 16.561], [0.136, 0.906, 12.715], [5.89, 7.602, 14.732], [6.917, 9.635, 16.34], [0.458, 2.791, 19.6], [6.928, 7.71, 16.302], [5.5, 7.729, 17.865], [10.474, 5.185, 16.751], [9.053, 0.108, 14.345], [8.072, 0.703, 18.206], [2.685, 7.908, 15.89], [4.228, 2.177, 16.528], [2.796, 8.042, 18.056], [1.013, 7.005, 15.189]]}, "structure_after_r2SCAN": {"cell_angstrom": [10.5, 10.5, 29.0], "elements": "Si Si O O O O Si Si O Si Si Si O O Si O O O O O Si Si Si O Si Si O O Si Si O Si O O O O O Si Si O O O O O O O O O O O Si O Si O O O Si O O O Si O O O O O O O O Si Si O O O O O O O O Hf Hf O Hf Hf O O Hf O O Hf Hf O O O Hf O O O O O O O Hf O O Hf Hf Hf Hf O O Hf Hf O O O Hf Hf O O O O O O Hf O O Hf Hf O O O O Hf O O Hf O O O Hf O Hf O O O Nb O O Li Nb O O Nb Li Nb O O O Nb O O O O Nb O O O", "tags": "010100010111011111010101011000001110111100011011101101011010000110011010122222112222222112211212121211111112222112212221112122121212211111221111111111111111111111111111", "positions_angstrom": [[0.085, 1.847, 6.203], [0.91, 7.913, 9.224], [5.733, 1.923, 8.866], [2.601, 3.544, 12.298], [9.48, 2.924, 5.572], [9.494, 8.159, 6.143], [8.336, 3.964, 6.199], [10.256, 8.667, 11.57], [6.788, 7.422, 5.914], [3.969, 3.352, 11.447], [6.072, 1.958, 10.49], [5.056, 8.628, 13.652], [6.843, 3.628, 5.624], [5.932, 5.958, 10.646], [5.679, 7.547, 10.75], [1.784, 4.469, 14.702], [7.145, 8.184, 10.532], [0.454, 9.438, 13.062], [8.656, 5.58, 6.095], [7.699, 5.274, 12.612], [0.212, 9.227, 6.494], [10.05, 5.257, 10.149], [4.4, 2.756, 8.471], [9.213, 2.002, 11.929], [8.275, 7.118, 6.575], [8.281, 7.379, 9.741], [1.204, 8.439, 10.805], [4.267, 8.167, 5.132], [3.259, 9.254, 5.882], [3.869, 7.798, 8.25], [1.657, 8.867, 5.771], [5.261, 3.991, 5.886], [4.742, 1.909, 11.437], [8.509, 5.84, 10.203], [0.354, 6.294, 9.231], [4.216, 2.88, 5.26], [5.167, 8.014, 12.192], [8.537, 0.932, 10.91], [9.254, 5.866, 12.729], [3.76, 3.506, 9.812], [1.594, 2.156, 5.654], [10.28, 0.24, 6.007], [2.362, 7.375, 8.678], [4.723, 8.043, 9.587], [3.544, 8.253, 14.169], [8.092, 7.309, 8.196], [8.671, 1.457, 9.399], [0.865, 2.193, 13.968], [6.876, 3.389, 10.767], [3.715, 9.208, 7.453], [6.488, 4.756, 11.586], [0.232, 8.07, 18.109], [5.203, 6.975, 5.811], [10.374, 5.207, 11.751], [8.313, 3.641, 7.78], [9.406, 10.146, 11.427], [0.619, 5.523, 15.185], [0.012, 2.103, 7.805], [9.595, 8.244, 10.028], [4.516, 6.73, 7.251], [3.172, 1.799, 5.931], [5.078, 5.465, 5.186], [3.427, 1.845, 7.542], [5.042, 4.324, 12.254], [10.06, 3.736, 9.692], [3.462, 0.288, 5.375], [4.916, 3.97, 7.498], [5.199, 10.215, 13.784], [6.952, 0.721, 11.054], [9.313, 2.744, 8.673], [2.184, 3.132, 13.815], [0.502, 9.185, 8.113], [3.761, 6.561, 16.359], [4.521, 4.53, 21.984], [2.045, 2.774, 23.742], [4.854, 6.28, 23.796], [10.104, 2.772, 23.796], [2.045, 6.277, 23.742], [8.41, 2.616, 20.118], [9.451, 6.396, 18.144], [3.411, 9.776, 22.269], [7.294, 9.778, 23.74], [5.999, 8.025, 23.37], [0.747, 4.522, 23.371], [4.521, 1.028, 21.985], [1.994, 8.027, 21.783], [0.746, 8.023, 23.37], [3.142, 9.777, 20.099], [8.249, 8.209, 18.127], [0.75, 1.023, 23.372], [8.662, 9.775, 22.269], [5.523, 1.004, 18.265], [5.813, 9.661, 19.864], [9.774, 1.024, 21.984], [4.432, 2.791, 18.406], [7.244, 8.023, 21.783], [2.982, 1.016, 18.182], [2.045, 9.775, 23.742], [0.635, 9.755, 19.97], [7.295, 6.278, 23.743], [9.771, 5.435, 14.237], [3.088, 4.489, 18.17], [7.017, 4.552, 19.641], [3.375, 2.066, 14.223], [5.906, 2.823, 19.904], [1.686, 8.011, 19.597], [1.857, 4.565, 19.722], [3.41, 6.279, 22.269], [5.996, 1.026, 23.371], [4.853, 9.776, 23.796], [7.292, 2.775, 23.741], [4.343, 9.857, 18.384], [9.667, 9.777, 18.534], [10.104, 6.273, 23.794], [1.994, 4.526, 21.786], [4.056, 10.027, 16.23], [8.66, 2.773, 22.27], [8.661, 6.274, 22.268], [4.851, 2.779, 23.797], [8.367, 9.8, 20.156], [3.133, 2.745, 20.149], [0.606, 6.095, 19.5], [9.771, 4.522, 21.985], [8.606, 4.446, 18.351], [3.411, 2.778, 22.269], [7.244, 1.025, 21.784], [0.326, 0.996, 18.195], [5.996, 4.527, 23.372], [9.477, 2.612, 18.356], [7.241, 4.527, 21.786], [8.394, 6.365, 20.041], [1.994, 1.028, 21.784], [9.772, 8.025, 21.982], [6.941, 8.0, 19.693], [9.027, 2.56, 16.316], [5.846, 6.291, 19.828], [6.919, 0.984, 19.717], [5.627, 4.524, 18.078], [4.522, 8.028, 21.982], [10.104, 9.773, 23.796], [1.729, 1.069, 19.698], [3.153, 6.37, 20.025], [4.394, 6.13, 18.282], [6.591, 1.625, 15.093], [1.433, 9.523, 15.776], [8.88, 8.002, 15.3], [10.245, 9.153, 14.916], [7.772, 6.233, 16.734], [1.408, 1.108, 11.405], [1.672, 0.661, 16.748], [8.182, 0.915, 15.816], [9.642, 10.134, 16.486], [9.456, 7.496, 12.51], [4.713, 1.079, 15.16], [8.622, 4.542, 15.952], [0.212, 0.997, 12.608], [6.038, 7.802, 14.692], [7.086, 9.827, 16.282], [0.627, 3.023, 19.507], [7.066, 7.918, 16.27], [5.645, 7.949, 17.824], [10.526, 5.3, 16.681], [9.151, 0.264, 14.275], [8.214, 0.96, 18.114], [2.8, 8.05, 15.834], [4.462, 2.389, 16.449], [2.934, 8.268, 17.988], [1.182, 7.088, 15.144]]}, "run_times": ["melt and quench of 2 cells with the learned potential PET-MAD, 64 runs (168 atoms): 2,368 to 6,025 s each on 4 vCPUs (AMD EPYC, Intel Xeon).", "r²SCAN relaxation, 128 runs (168 atoms): 86 to 1,017 s each on 16 vCPUs (AMD EPYC, Intel Xeon).", "HSE06 single point, 4 runs (168 atoms): 381 to 480 s each on 16 vCPUs (AMD EPYC)."]}